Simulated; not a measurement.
{"material": "amorphous SiO₂/largely crystalline HfO₂ with an oxide layer of 75% B and 25% Hg", "family": "dipole layers between amorphous silica and largely crystalline hafnia", "design": {"dopant": "Hg", "codopant": "B", "share": 75}, "added_cations_1e14_per_cm2": {"B": 5.44, "Hg": 1.81}, "method": "Learned potentials made this structure. NEP89 quenched the two films, and PET-MAD relaxed them, and then, with every mass set to 25 u, melted the middle of the stack at 5000 K, held it at 3200 K for 4.5 ps, cooled it to 1400 K in 9 ps and then to 100 K, and relaxed it. r²SCAN at 500 eV (PAW, Γ point, dipole correction) then relaxed it for up to 12 steps, towards 0.12 eV/Å. Atoms tagged 0 stayed where the potentials put them, and those tagged 2 moved as one body. The undoped stacks' and crystalline oxides' values were calculated beforehand in the DFT code, with the same PAW files. A threshold shift is the vacuum step of a blank, which is the same stack with a layer of HfO₂, less this stack's.", "check_against_measurements": "This method missed its check: for six elements, differences between mean shifts were 0.32 V off, where 0.25 was allowed and predicting no change gives 0.44. That supports a large change's direction, and not its size. The other quantities are unchecked. No measured shift was compared for B. No measured shift was compared for Hg.", "limits": "There is no silicon channel, gate metal or fixed charge, and the layer was put at the interface by hand. The potentials have no explicit long-range electrostatics. PET-MAD's energies favour large dipoles more than r²SCAN's do, so it probably exaggerates differences between layers. The slab's free faces can set its gap. The melt's height is fixed by an assumed volume for each oxide, which the added thickness mostly repeats.", "note": "This is one small glass. Its step scatters from glass to glass by 0.6 to 1.2 V, depending on the layer, so only the mean of many is a prediction. A state's shares are as the DFT code divides it among the atoms, and another division would give other shares.", "zero_of_the_shifts": "The blank only adds HfO₂ to HfO₂, which should shift nothing, yet its vacuum step lies 0.26 ± 0.05 V from that of the stack with no layer, for an unknown cause. So the zero of these shifts is unsure by about that much, and those from the blank were mostly more negative than the measured ones.", "threshold_shift_of_all_cells_V": {"mean": -0.563, "standard_error": 0.1, "cells": 96, "mean_from_the_stack_with_no_layer": -0.303}, "r2SCAN": {"vacuum_step_hafnia_less_silica_eV": -0.039, "slab_gap_eV": 0.729, "highest_filled_state_shares": {"O": 0.91, "Si": 0.0, "Hf": 0.04, "B": 0.01, "Hg": 0.03}, "lowest_empty_state_shares": {"O": 0.46, "Si": 0.02, "Hf": 0.0, "B": 0.01, "Hg": 0.51}, "threshold_shift_V": -1.621, "largest_force_left_eV_per_angstrom": 2.736, "dopants": {"B": {"effective_coordination_number": 2.95, "oxygen_bond_angstrom": 1.373, "share_of_its_oxygens_on_Si": 0.29, "share_of_its_oxygens_on_Hf": 0.76}, "Hg": {"effective_coordination_number": 3.9, "oxygen_bond_angstrom": 2.282, "share_of_its_oxygens_on_Si": 0.71, "share_of_its_oxygens_on_Hf": 0.29}}, "Si_O_Si_bridges": 42, "oxygens_on_one_Si": 12, "O_O_bonds": 0}, "structure_from_the_learned_potentials": {"cell_angstrom": [10.5, 10.5, 29.0], "elements": "O O O O O O Si O O O O Si O Si O O O O O O Si Si O O O Si O O Si Si O O Si O O O Si Si O O O Si O Si O Si O O O O O Si Si Si O O Si Si O Si O Si O Si O O O Si O O O Si O Hf Hf O O Hf O Hf Hf O O Hf O O Hf O O O O O Hf Hf Hf O O O O O O Hf O Hf O O O Hf O Hf O Hf Hf Hf O O Hf O O O O O O Hf O O O O O O O O Hf O O O Hf Hf O O Hf Hf O O O B O O B B O O O O O B B O Hg B O Hg O", "tags": "0111001010010010101010111001010000101100101101000110011100100100110111011222112211222222211111112221222212221112211111212111122211211221212221111111111111111111111", "positions_angstrom": [[5.513, 0.102, 5.676], [9.492, 0.599, 9.759], [8.297, 9.2, 10.884], [6.556, 7.188, 10.35], [1.048, 9.253, 6.439], [4.401, 6.578, 8.564], [4.376, 3.602, 9.864], [0.268, 1.223, 5.634], [5.455, 0.729, 12.799], [9.171, 1.807, 7.62], [7.974, 6.078, 5.506], [5.423, 0.401, 14.41], [6.774, 4.021, 6.485], [9.333, 6.546, 8.248], [7.722, 1.288, 11.629], [2.059, 8.61, 8.753], [6.425, 7.352, 13.979], [5.366, 3.629, 8.566], [9.176, 6.811, 9.848], [2.837, 3.448, 9.126], [5.232, 7.65, 9.514], [8.251, 4.642, 6.285], [4.082, 4.874, 10.888], [8.38, 7.113, 12.335], [1.257, 2.329, 15.55], [6.03, 10.327, 8.69], [4.247, 4.987, 6.522], [6.059, 0.12, 10.242], [10.263, 1.562, 8.773], [2.482, 8.265, 10.302], [8.074, 7.434, 7.693], [4.642, 2.486, 6.267], [9.298, 1.867, 6.0], [9.106, 3.44, 5.563], [10.172, 0.259, 12.144], [2.879, 0.58, 6.174], [6.075, 1.244, 11.412], [2.659, 5.426, 11.579], [4.71, 0.629, 8.149], [7.489, 8.835, 5.579], [6.651, 4.926, 15.312], [4.408, 0.924, 6.559], [2.109, 6.756, 10.798], [8.871, 0.194, 11.183], [7.22, 0.104, 7.636], [6.276, 5.94, 16.481], [5.75, 8.758, 8.452], [9.016, 5.047, 7.674], [2.831, 7.26, 6.618], [1.76, 1.57, 10.938], [1.738, 9.401, 11.153], [1.318, 0.357, 6.555], [1.547, 7.996, 7.345], [1.629, 3.033, 10.214], [2.757, 5.706, 13.157], [1.599, 4.211, 11.322], [7.268, 7.373, 6.26], [4.265, 6.544, 6.942], [8.211, 9.13, 14.316], [5.257, 3.793, 6.954], [1.049, 0.831, 8.092], [8.071, 7.58, 13.884], [5.643, 7.14, 6.3], [7.098, 10.354, 6.024], [5.15, 2.489, 10.833], [4.107, 8.318, 10.475], [0.276, 7.023, 7.628], [1.292, 0.288, 11.875], [4.952, 5.305, 17.286], [0.232, 2.971, 9.408], [8.124, 0.929, 5.362], [8.091, 7.588, 10.826], [2.285, 9.945, 19.965], [0.46, 1.839, 23.207], [0.461, 7.094, 23.205], [5.714, 2.992, 23.629], [10.02, 0.805, 15.315], [7.658, 0.496, 19.282], [9.215, 8.243, 23.63], [9.212, 9.678, 22.101], [0.333, 0.885, 19.611], [5.88, 7.014, 19.526], [2.206, 8.241, 23.631], [7.46, 7.095, 23.21], [7.46, 0.589, 21.621], [3.96, 0.589, 21.618], [2.211, 4.428, 22.108], [5.711, 8.243, 23.638], [9.211, 5.801, 23.579], [5.542, 4.361, 19.91], [4.042, 10.092, 17.982], [0.783, 2.76, 18.398], [5.477, 8.652, 18.389], [2.243, 0.64, 15.186], [8.59, 10.128, 16.085], [9.276, 4.571, 19.961], [7.464, 3.316, 21.814], [3.961, 5.84, 21.623], [0.464, 5.832, 21.626], [10.006, 5.23, 17.648], [0.462, 3.306, 21.816], [3.96, 7.091, 23.21], [5.708, 0.551, 23.575], [2.21, 9.676, 22.1], [3.259, 2.351, 18.112], [0.461, 8.556, 21.807], [2.214, 5.799, 23.58], [5.712, 4.432, 22.104], [8.386, 1.282, 17.53], [3.944, 0.907, 19.484], [3.532, 5.37, 15.335], [5.71, 9.68, 22.106], [9.215, 4.43, 22.107], [7.674, 5.973, 19.434], [5.596, 7.482, 16.164], [7.157, 9.586, 17.732], [2.088, 9.037, 17.973], [3.613, 7.635, 18.642], [2.209, 2.988, 23.636], [9.684, 8.585, 16.53], [3.961, 3.314, 21.819], [0.96, 7.361, 18.094], [2.166, 2.003, 20.064], [3.929, 5.782, 19.285], [9.523, 3.064, 16.026], [9.21, 0.549, 23.574], [3.962, 8.563, 21.821], [0.46, 0.582, 21.622], [7.278, 3.825, 18.464], [9.243, 9.972, 19.991], [7.46, 5.842, 21.626], [2.169, 5.074, 20.04], [10.302, 6.739, 16.265], [9.211, 2.991, 23.634], [5.709, 5.801, 23.578], [9.183, 7.121, 19.706], [7.461, 1.845, 23.203], [0.31, 5.973, 19.414], [7.46, 8.563, 21.819], [2.21, 0.546, 23.572], [3.96, 1.841, 23.204], [9.274, 3.23, 18.076], [6.829, 0.87, 15.129], [2.25, 9.378, 16.039], [9.117, 1.982, 19.726], [2.099, 2.552, 18.771], [8.933, 6.598, 14.815], [0.756, 0.02, 17.944], [3.635, 5.256, 16.684], [2.476, 5.797, 14.529], [2.738, 5.195, 17.65], [5.905, 2.017, 19.327], [5.238, 9.309, 14.701], [1.348, 6.308, 15.047], [5.728, 9.949, 19.952], [6.223, 3.35, 19.205], [10.414, 2.096, 15.618], [4.154, 1.149, 15.039], [7.185, 4.338, 12.552], [5.746, 8.078, 14.905], [7.459, 6.358, 17.463], [6.997, 2.926, 15.381], [2.007, 0.356, 13.282]]}, "structure_after_r2SCAN": {"cell_angstrom": [10.5, 10.5, 29.0], "elements": "O O O O O O Si O O O O Si O Si O O O O O O Si Si O O O Si O O Si Si O O Si O O O Si Si O O O Si O Si O Si O O O O O Si Si Si O O Si Si O Si O Si O Si O O O Si O O O Si O Hf Hf O O Hf O Hf Hf O O Hf O O Hf O O O O O Hf Hf Hf O O O O O O Hf O Hf O O O Hf O Hf O Hf Hf Hf O O Hf O O O O O O Hf O O O O O O O O Hf O O O Hf Hf O O Hf Hf O O O B O O B B O O O O O B B O Hg B O Hg O", "tags": "0111001010010010101010111001010000101100101101000110011100100100110111011222112211222222211111112221222212221112211111212111122211211221212221111111111111111111111", "positions_angstrom": [[5.513, 0.102, 5.676], [9.47, 0.567, 9.732], [8.295, 9.161, 10.902], [6.549, 7.148, 10.305], [1.048, 9.253, 6.439], [4.401, 6.578, 8.564], [4.378, 3.577, 9.842], [0.268, 1.223, 5.634], [5.402, 0.741, 12.747], [9.171, 1.807, 7.62], [7.974, 6.078, 5.506], [5.314, 0.28, 14.334], [6.774, 4.021, 6.485], [9.333, 6.546, 8.248], [7.748, 1.261, 11.657], [2.059, 8.61, 8.753], [6.413, 7.252, 13.705], [5.366, 3.629, 8.566], [9.221, 6.813, 9.828], [2.837, 3.448, 9.126], [5.227, 7.647, 9.49], [8.251, 4.642, 6.285], [4.109, 4.896, 10.883], [8.362, 6.886, 12.18], [1.08, 2.334, 15.22], [6.03, 10.327, 8.69], [4.247, 4.987, 6.522], [6.072, 0.14, 10.236], [10.263, 1.562, 8.773], [2.506, 8.318, 10.292], [8.074, 7.434, 7.693], [4.642, 2.486, 6.267], [9.298, 1.867, 6.0], [9.106, 3.44, 5.563], [10.206, 0.216, 12.129], [2.879, 0.58, 6.174], [6.111, 1.235, 11.406], [2.604, 5.471, 11.435], [4.71, 0.629, 8.149], [7.489, 8.835, 5.579], [6.52, 4.735, 14.872], [4.408, 0.924, 6.559], [2.075, 6.791, 10.688], [8.904, 0.165, 11.188], [7.22, 0.104, 7.636], [6.291, 5.76, 16.151], [5.75, 8.758, 8.452], [9.016, 5.047, 7.674], [2.831, 7.26, 6.618], [1.8, 1.597, 10.978], [1.851, 9.464, 11.19], [1.318, 0.357, 6.555], [1.547, 7.996, 7.345], [1.62, 3.02, 10.218], [2.899, 5.797, 13.004], [1.566, 4.248, 11.288], [7.268, 7.373, 6.26], [4.265, 6.544, 6.942], [8.218, 8.992, 14.076], [5.257, 3.793, 6.954], [1.049, 0.831, 8.092], [8.124, 7.457, 13.696], [5.643, 7.14, 6.3], [7.098, 10.354, 6.024], [5.244, 2.569, 10.874], [4.136, 8.302, 10.496], [0.276, 7.023, 7.628], [1.339, 0.326, 11.958], [5.037, 5.044, 16.936], [0.224, 2.964, 9.423], [8.124, 0.929, 5.362], [8.093, 7.561, 10.743], [2.208, 9.647, 19.575], [0.394, 1.544, 22.846], [0.395, 6.799, 22.844], [5.647, 2.697, 23.268], [9.934, 0.699, 15.065], [7.62, 0.23, 19.032], [9.149, 7.948, 23.269], [9.146, 9.384, 21.741], [0.265, 0.547, 19.245], [5.853, 6.717, 19.168], [2.14, 7.946, 23.271], [7.394, 6.8, 22.85], [7.394, 0.295, 21.26], [3.894, 0.294, 21.258], [2.145, 4.133, 21.748], [5.645, 7.948, 23.277], [9.145, 5.506, 23.218], [5.434, 4.08, 19.548], [4.033, 9.727, 17.599], [0.642, 2.391, 17.993], [5.476, 8.37, 18.076], [2.114, 0.575, 15.362], [8.597, 9.912, 15.877], [9.203, 4.317, 19.61], [7.398, 3.021, 21.453], [3.895, 5.546, 21.263], [0.398, 5.537, 21.265], [10.003, 4.942, 17.373], [0.396, 3.012, 21.456], [3.894, 6.797, 22.849], [5.642, 0.257, 23.215], [2.144, 9.382, 21.739], [2.969, 1.643, 17.4], [0.395, 8.261, 21.446], [2.148, 5.504, 23.219], [5.646, 4.137, 21.744], [8.381, 1.019, 17.259], [3.87, 0.529, 19.098], [3.564, 5.174, 15.072], [5.644, 9.385, 21.745], [9.149, 4.135, 21.747], [7.643, 5.719, 19.127], [5.625, 7.307, 15.882], [7.152, 9.325, 17.447], [2.096, 8.708, 17.589], [3.608, 7.29, 18.18], [2.143, 2.694, 23.276], [9.644, 8.356, 16.301], [3.895, 3.02, 21.458], [0.971, 7.024, 17.775], [2.188, 1.769, 19.573], [3.875, 5.517, 19.028], [9.327, 2.946, 15.728], [9.144, 0.254, 23.213], [3.896, 8.268, 21.46], [0.394, 0.288, 21.261], [7.175, 3.521, 18.07], [9.216, 9.682, 19.606], [7.394, 5.547, 21.265], [2.095, 4.889, 19.709], [10.22, 6.503, 16.074], [9.145, 2.696, 23.273], [5.643, 5.506, 23.217], [9.07, 6.915, 19.337], [7.395, 1.551, 22.842], [0.255, 5.714, 19.148], [7.394, 8.268, 21.458], [2.144, 0.252, 23.212], [3.894, 1.547, 22.844], [9.208, 2.978, 17.874], [6.742, 0.599, 15.07], [2.274, 9.088, 15.692], [9.038, 1.714, 19.494], [1.972, 2.088, 18.217], [8.832, 6.363, 14.598], [0.834, -0.153, 17.467], [3.724, 4.881, 16.411], [2.475, 5.668, 14.357], [2.867, 4.584, 17.374], [5.763, 1.752, 18.93], [5.166, 9.148, 14.413], [1.308, 6.059, 14.806], [5.663, 9.685, 19.6], [6.11, 3.09, 18.837], [10.275, 2.012, 15.288], [4.066, 0.989, 14.994], [5.088, 5.344, 13.034], [5.723, 7.978, 14.676], [7.52, 6.032, 17.082], [7.19, 2.647, 15.337], [2.016, 0.434, 13.368]]}, "run_times": ["melt and quench of 2 cells with the learned potential PET-MAD, 64 runs (163 atoms): 2,008 to 6,392 s each on 4 vCPUs (AMD EPYC, Intel Xeon).", "r²SCAN relaxation, 120 runs (163 atoms): 135 to 1,587 s each on 16 vCPUs (AMD EPYC, Intel Xeon).", "HSE06 single point, 3 runs (163 atoms): 745 to 1,022 s each on 16 vCPUs (Intel Xeon)."]}